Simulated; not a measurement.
{"property": "core-level binding energies and their shifts (XPS)", "surface": "bare C54-TiSi₂(001)", "species": "N2O (nitrous oxide), after a reaction on the surface. It is split into N2 (bonded to the surface's Ti) and O (bonded to the surface's Si and Ti). Within the adsorbate 1 N–O bond opened.", "structure_from": "r²SCAN+rVV10 in our DFT code relaxed it, after a search with a learned potential. That search was for the whole adsorbate and met this product on the way, so other products may lie lower, and the barrier to it wasn't calculated. In that functional it lies at -5.30 eV from the clean slab and the free adsorbate.", "series": ["Core levels of the products of the adsorption of oxidants on bare C54-TiSi₂(001), changing the oxidant", "Core levels of the products of the adsorption of N2O on bare silicides and aluminides, changing the compound"], "slab": "The slab was cut from the bulk crystal, with 4 atomic layers. The lowest 2 are held at the bulk's places. Here its cell has 32 Ti, 64 Si, 2 N and O in all, on 1.57 nm², which makes 0.64 of the added species per nm². This four-layer slab takes a slight (2×1) distortion, which is calculated and not a measured one. The clean face is metastable, as a rearranged form of a slab of 96 atoms lies about 1.1 eV lower in r²SCAN+rVV10.", "definition": "A binding energy is the energy that takes one electron out of that atom's core shell, with the other electrons relaxed and the nuclei held, as in the main line of an X-ray photoelectron spectrum (XPS). It counts from the Fermi level. For a shift from a gas, the clean face's work function is added. A shift is this line less the other, so that a positive one is a higher binding energy. Its initial-state part is the change in the depth of the shell's Kohn–Sham level without a hole, and its final-state part is the rest, which is negative where the hole is better screened. Satellites, multiplets and vibrations are left out.", "method": "Plane-wave PAW DFT in VASP 6.6.1, in r²SCAN, RPBE and PBEsol, all on that one structure, with a cutoff of 450 eV, real-space projectors, Gaussian smearing of 0.15 eV, a Γ-centred 3×3 mesh, and the Coulomb kernel cut off across the vacuum. The PAW files are Ti_sv, Si_GW, N_GW and O. Each energy is the difference of two self-consistent total energies, with and without the hole (ΔSCF). The hole is spherical and has no spin, and the rest of the core is frozen. The runs have no spin. The electron goes to the Fermi level. Our own classical correction, for a charge and its mirror image with the calculated dipole, takes out the repulsion of the hole's periodic images. Charges are Bader's, from critic2, and count the hole's own. They're only a rough guide to a shift, since a hole makes its atom's basin swell, and the border between two atoms of one element moves easily. So a species' gain of Bader electrons overstates what the hole draws from the slab, most of all where its atom is bonded to the surface. A bond here is a distance within about 0.4 Å of the sum of two covalent radii.", "scale": "The calculation gives only differences, so each functional is made to match one measured line of each element, which no shift depends on: O 1s at 539.9 eV in H2O gas (as given by Ozaki et al., 2016); N 1s at 405.52 eV in NH3 gas (as given by Jana and Herbert, 2023); Ti 2p3/2 at 453.8 eV from the Fermi level in titanium (as given by the X-Ray Data Booklet); Si 2p3/2 at 107.1 eV in SiH4 gas (our estimate from the 107.3 eV that Ozaki et al., 2016 give for Si 2p, which we take for the doublet's centre).", "known_errors": "Our lab check was on faces of metals, clean and with atoms or small molecules. r²SCAN missed 19 measured shifts of the substrate's own top atoms by 0.07 eV on average, or 20% of their mean size (RPBE by 0.06 eV and PBEsol by 0.06 eV), and by 0.1 at most, and had the right sign in 15 of the 15 of 0.2 eV or more. It missed 34 binding energies by 0.20 eV on average, or 0.05% (RPBE by 0.26 eV and PBEsol by 0.27 eV), and by 0.7 at most. In a change of those from one species or surface to another it missed by 0.29 eV, or 23% of the changes' mean size. That met our own marks. It had no case like this one, with such a species on this sort of substrate, so these values' errors may be larger. The scale of Ti is set in a metallic crystal, and carries over to other materials less well. On such scales r²SCAN's binding energies of gases were off from measurements by -0.1 to +0.1 eV for Sn, -1.2 to -0.3 eV for Ti, -1.1 to -0.3 eV for Cr, +0.3 to +0.4 eV for Fe and +0.2 to +0.9 eV for Co (at most 0.3%), and no other element was tested. A distance between such a line and another element's has that error too, and shifts between like compounds should be surer. On the molecules by which we chose the PAW files, r²SCAN's shifts differed on average from those of all-electron PySCF, whose whole core relaxes, by 0.03 eV for O (2%; 8 molecules; 0.05 eV in the final-state part alone), 0.04 eV for N (1%; 8 molecules; 0.02 eV in the final-state part alone), 0.09 eV for Ti (3%; 3 molecules; 0.10 eV in the final-state part alone) and 0.18 eV for Si (7%; 6 molecules; 0.11 eV in the final-state part alone). In tests on Al, Cu or Ru, a line moved by 0.02 eV on average and 0.07 at most with the holes twice as far apart, at the same coverage (6 holes, in PBEsol); by 0.01 eV on average and 0.02 at most with a finer k-mesh (6 holes, in PBEsol); by 0.04 eV on average and 0.14 at most with a cutoff of 600 eV and exact projectors (6 holes, in r²SCAN). At the top of a tall species the holes' distance moved one by 0.11 eV. No thicker slab of a metal was tested. No shift of a surface species from a free molecule was checked against measurements, and such a one also has the error of the face's vacuum level. The lines are for this coverage, and include the field of the species in the other cells. In three PBEsol tests outside metals, a quarter of the coverage moved a line by 0.14 to 0.37 eV, or 14 to 27% of the species' change to the vacuum level. A line also depends on its structure: bonds 0.02 Å shorter moved one molecule's Hf 4f by 0.22 eV.", "substrate": {"about": "Its own lines are of a hole in a supercell of 108 atoms of the bulk crystal, at the slab's calculated lattice. The scales' crystals have lattices of their own, so even a pure metal's line can differ a little from the one that sets its scale.", "binding_energy_eV": {"Ti 2p3/2": {"r²SCAN": 453.35, "RPBE": 453.39, "PBEsol": 453.36}, "Si 2p3/2": {"r²SCAN": 98.97, "RPBE": 99.08, "PBEsol": 99.16}}, "clean_face's_work_function_eV": {"r²SCAN": 3.76, "RPBE": 3.66, "PBEsol": 3.84}, "work_function_with_the_species_in_r²SCAN_eV": 4.04}, "lines": [{"line": "O 1s", "atom": "O1", "which_is": "O, bonded to Si and Ti of the surface", "atoms_like_it_with_itself": 1, "bond_lengths_ang": {"surface Si": [1.67], "surface Ti": [1.88]}, "height_over_the_clean_face's_outermost_heavy_atom_ang": 1.1, "binding_energy_eV": {"r²SCAN": 529.87, "RPBE": 529.86, "PBEsol": 530.05}, "shifts": [{"from": "free N2O's O bonded to N", "eV": {"r²SCAN": -8.17, "RPBE": -8.12, "PBEsol": -7.93}, "initial-state_part_in_r²SCAN_eV": -3.42, "final-state_part_in_r²SCAN_eV": -4.75}], "in_r²SCAN": {"bader_charge_without_and_with_the_hole_e": [-1.43, -0.91], "species'_gain_of_bader_electrons_with_the_hole": 0.51, "correction_for_the_hole's_images_already_included_eV": 0.0}}, {"line": "N 1s", "atom": "N2", "which_is": "N in N2, bonded to N, and to Ti of the surface", "atoms_like_it_with_itself": 1, "bond_lengths_ang": {"N": [1.11], "surface Ti": [2.13]}, "height_over_the_clean_face's_outermost_heavy_atom_ang": 2.1, "binding_energy_eV": {"r²SCAN": 400.02, "RPBE": 399.78, "PBEsol": 399.97}, "shifts": [{"from": "free N2O's N bonded to N", "eV": {"r²SCAN": -4.74, "RPBE": -4.82, "PBEsol": -4.65}, "initial-state_part_in_r²SCAN_eV": 0.26, "final-state_part_in_r²SCAN_eV": -5.0}], "in_r²SCAN": {"bader_charge_without_and_with_the_hole_e": [-0.47, -0.87], "species'_gain_of_bader_electrons_with_the_hole": 1.02, "correction_for_the_hole's_images_already_included_eV": 0.0}}, {"line": "N 1s", "atom": "N3", "which_is": "N in N2, bonded to N", "atoms_like_it_with_itself": 1, "bond_lengths_ang": {"N": [1.11]}, "height_over_the_clean_face's_outermost_heavy_atom_ang": 3.2, "binding_energy_eV": {"r²SCAN": 398.9, "RPBE": 398.74, "PBEsol": 398.85}, "shifts": [{"from": "free N2O's N bonded to N", "eV": {"r²SCAN": -5.85, "RPBE": -5.87, "PBEsol": -5.78}, "initial-state_part_in_r²SCAN_eV": -0.16, "final-state_part_in_r²SCAN_eV": -5.69}], "in_r²SCAN": {"bader_charge_without_and_with_the_hole_e": [0.22, -0.68], "species'_gain_of_bader_electrons_with_the_hole": 1.12, "correction_for_the_hole's_images_already_included_eV": 0.0}}, {"line": "Ti 2p3/2", "atom": "Ti4", "which_is": "surface Ti bonded to 8 Si, and to N of the species", "atoms_like_it_with_itself": 1, "bond_lengths_ang": {"Si": "2.52 to 2.85", "species N": [2.13]}, "height_over_the_clean_face's_outermost_heavy_atom_ang": -0.1, "binding_energy_eV": {"r²SCAN": 453.61, "RPBE": 453.64, "PBEsol": 453.61}, "shifts": [{"from": "the substrate's own line", "eV": {"r²SCAN": 0.25, "RPBE": 0.25, "PBEsol": 0.25}, "initial-state_part_in_r²SCAN_eV": 0.54, "final-state_part_in_r²SCAN_eV": -0.29}], "in_r²SCAN": {"bader_charge_without_and_with_the_hole_e": [1.28, 0.88], "correction_for_the_hole's_images_already_included_eV": 0.0}}, {"line": "Si 2p3/2", "atom": "Si5", "which_is": "surface Si bonded to 2 Si and 3 Ti, and to O of the species", "atoms_like_it_with_itself": 1, "bond_lengths_ang": {"Si": [2.51, 2.55], "Ti": [2.65, 2.69, 2.85], "species O": [1.67]}, "height_over_the_clean_face's_outermost_heavy_atom_ang": 0.1, "binding_energy_eV": {"r²SCAN": 99.77, "RPBE": 99.82, "PBEsol": 99.9}, "shifts": [{"from": "the substrate's own line", "eV": {"r²SCAN": 0.8, "RPBE": 0.74, "PBEsol": 0.74}, "initial-state_part_in_r²SCAN_eV": 0.7, "final-state_part_in_r²SCAN_eV": 0.1}], "in_r²SCAN": {"bader_charge_without_and_with_the_hole_e": [0.45, -0.02], "correction_for_the_hole's_images_already_included_eV": 0.0}}, {"line": "Ti 2p3/2", "atom": "Ti6", "which_is": "surface Ti bonded to 6 Si, and to O of the species", "atoms_like_it_with_itself": 1, "bond_lengths_ang": {"Si": [2.55, 2.58, 2.6, 2.71, 2.85, 2.95], "species O": [1.88]}, "height_over_the_clean_face's_outermost_heavy_atom_ang": 0.0, "binding_energy_eV": {"r²SCAN": 454.13, "RPBE": 454.13, "PBEsol": 454.09}, "shifts": [{"from": "the substrate's own line", "eV": {"r²SCAN": 0.78, "RPBE": 0.73, "PBEsol": 0.73}, "initial-state_part_in_r²SCAN_eV": 0.98, "final-state_part_in_r²SCAN_eV": -0.2}], "in_r²SCAN": {"bader_charge_without_and_with_the_hole_e": [1.42, 1.01], "correction_for_the_hole's_images_already_included_eV": 0.0}}], "agreement_of_the_functionals": {"shifts_whose_sign_they_agree_on": 6, "shifts_whose_sign_they_disagree_on": 0, "their_mean_span": "0.10 eV, or 3% of the shifts' mean size"}, "clean_face's_top_atoms'_binding_energies_in_r²SCAN_eV": ["Si bonded to 2 Si and 4 Ti, 0.1 Å deep: 99.04", "Ti bonded to 8 Si, 0.1 Å deep: 453.74", "Ti bonded to 10 Si, 2.2 Å deep: 453.35", "Ti bonded to 10 Si, 2.1 Å deep: 453.68", "Si bonded to 2 Si and 5 Ti, 2.2 Å deep: 99.11"], "structure": {"about": "In Å, with z along the outward normal. The atoms with lines are numbered, and the rest of the species and the slab's nearest atoms follow.", "cell_ang": [[12.547, 0.0, 0.0], [-1.763, 12.492, 0.0], [0.0, 0.0, 20.0]], "atoms": ["O1 0.00 0.00 0.00", "N2 2.76 1.94 0.92", "N3 2.64 1.92 2.02", "Ti4 2.94 1.95 -1.20", "Si5 1.25 -0.34 -1.06", "Ti6 -1.47 0.32 -1.14", "Si 3.75 -0.55 -1.18", "Si 2.46 3.24 -3.32", "Si 1.54 -1.50 -3.31", "Si -1.05 -1.01 -3.27", "Si 3.41 0.59 -3.33", "Si -2.27 2.78 -1.22", "Si -2.00 1.60 -3.35", "Ti 2.08 -2.84 -1.22", "Ti 0.73 1.11 -3.27", "Si -3.29 -1.69 -1.15", "Si 4.64 4.07 -1.23", "Si 0.30 2.67 -1.30", "Si 2.05 4.64 -1.15", "Si 5.70 1.25 -1.24", "Si -4.28 0.75 -1.17", "Si -0.47 -2.72 -0.95", "Ti 5.19 2.67 -3.31", "Ti -3.78 -0.47 -3.36"]}, "run_times": ["the ground state of a slab in VASP, in PBEsol and then RPBE and then r²SCAN (99 atoms): 2,154 s on 16 vCPUs (Intel Xeon).", "a core hole of a slab in VASP, in PBEsol and then RPBE and then r²SCAN, 6 runs (99 atoms): 2,235 to 4,631 s each on 16 vCPUs (AMD EPYC, Intel Xeon)."]}